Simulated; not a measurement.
{"formula": "CdSnAsP", "space_group": "Cc", "property": "spin–orbit splittings at the band edges", "method": {"name": "r²SCAN with spin–orbit coupling", "program": "dft", "known_error": "In our tests on 11 semiconductors with no atom heavier than tellurium, r²SCAN's split-off energies were typically 5% under the measured ones (in Carrier and Wei, arXiv:cond-mat/0403409), while its gaps are usually too narrow, and its spin splittings have had only one test against measurement (Sakano et al., arXiv:1205.3005)."}, "notes": ["The bands, and so the gap, were made self-consistent with spin–orbit coupling, with no atom moved."], "caution": "Some of these results are doubtful; see the notes after them.", "values": {"r²SCAN_gap_without_the_coupling_eV": 0.4, "r²SCAN_gap_with_the_coupling_eV": 0.37, "valence_top_at": "Γ", "conduction_bottom_at": "Γ", "valence_split_off_energy_eV": 0.19, "valence_spin_splitting_meV": 5, "valence_spin_splitting_coefficient_α_eV_Å": 0.72, "conduction_spin_splitting_meV": 4, "conduction_spin_splitting_coefficient_α_eV_Å": 0.57}, "structure": {"cell": {"a": 8.501, "b": 8.502, "c": 7.228, "beta": 125.65}, "sites": [["Cd", "4a", 0, 0.1354, 0], ["Sn", "4a", 0.0113, 0.3777, 0.5008], ["As", "4a", 0.1341, 0.1243, 0.7497], ["P", "4a", 0.1296, 0.3808, 0.2514]], "relaxed_in": "r²SCAN+rVV10", "starting_structure": "a calculated one from the Open Quantum Materials Database"}, "ground_state": {"method": "r²SCAN+rVV10", "program": "dft", "energy_above_hull_meV_per_atom": 2, "magnetic_order": "none"}, "notes_on_the_results": {"notes": ["r²SCAN's gap with the coupling, 0.37 eV, is well under HSE06's with spin–orbit coupling, 0.69, which can make the spin splittings many times too large.", "Without the coupling, the valence edge at Γ has three levels within 138 meV. With it, the second pair of levels there lies 107 meV lower than the first, and the third 272 meV lower. That fits one threefold level which the crystal field has split, with a split-off energy of 194 meV, though the levels' orbitals weren't examined.", "Without the coupling, the conduction edge isn't a threefold level that lies clear of the other bands, so it gets no split-off energy.", "Spins at the valence edge: the band's two branches lie 5.1 meV apart. The edge lies 0.004 Å⁻¹ from Γ, where time reversal makes them meet, and 1.3 meV higher than the band there. Near Γ they part by 2αk, with a linear coefficient α of 0.72 eV Å roughly along [1 0 2], 0.22 along [0 1 0], and next to nothing at right angles to both. The spins keep mostly to one axis, along [0 1 0]. Their component along it makes up 93% of their squared length, with each direction of k weighted by its splitting squared. By the same measure, Rashba's pattern makes up 69%.", "Spins at the conduction edge: the band's two branches lie 4.1 meV apart. The edge lies 0.004 Å⁻¹ from Γ, where time reversal makes them meet, and under 1 meV lower than the band there. Near Γ they part by 2αk, with a linear coefficient α of 0.57 eV Å along [1 0 2], 0.40 along [0 1 0], and next to nothing at right angles to both. The spins circle round the point at right angles to k, in Rashba's pattern. Their component along any one axis makes up at most 67% of their squared length, with each direction of k weighted by its splitting squared. By the same measure, Rashba's pattern makes up 97%.", "The remaining notes are on the crystal's structure and ground state.", "In r²SCAN+rVV10, a gap as narrow as this crystal's is often half the real one, or less."]}, "run_times": {"this_property": ["r²SCAN single point, 2 runs (8 atoms): 7 s (48 k-points) and 16 s (180 k-points) on 4 vCPUs (AMD EPYC).", "r²SCAN single point with band energies (8 atoms, 5×5×5 k-mesh, bands at 172 k-points): 17 s on 16 vCPUs (AMD EPYC).", "r²SCAN single point with band energies (8 atoms, 5×5×5 k-mesh, bands at 5 k-points): 12 s on 4 vCPUs (AMD EPYC).", "r²SCAN+SOC single point with band energies (8 atoms, 75 k-points, with a search for the band edges over many further k-points): 21 s on 16 vCPUs (AMD EPYC).", "Together these used 12 vCPU-minutes."]}}